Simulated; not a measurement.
{"formula": "AgAl3As2Se2", "space_group": "P-4m2", "property": "Seebeck coefficient against doping and temperature", "of": {"carriers": "holes"}, "method": {"name": "Boltzmann equation at a constant relaxation time, on r²SCAN's bands with spin–orbit coupling", "program": "The DFT code and BoltzTraP2 26.3.1", "known_error": "In our only tests with gaps over 1 eV in r²SCAN, on three oxides and TiCoSb, whose gaps reach 2.2 eV, it fell short of all 14 measured coefficients, typically by a third. Our checks add no k-points between the lines that a note describes, so a value can occasionally be off by several times what they show, above all where many bands cross near an edge, as in a supercell."}, "notes": ["Each mass is that of one parabolic band with as many holes and the same conductivity or Seebeck coefficient.", "The values without an axis are for grains of all orientations side by side.", "While one sign of carrier conducts, the coefficient depends on how the relaxation time changes with energy, and not on its length. The second set of values has scattering in proportion to the density of states, which in doped crystals missed measurements by more, nearly always falling short, and sometimes had the wrong sign.", "The highest power factor is sought among the dopings of 10¹⁷ to 10²¹ per cm³ that give the coefficient the carriers' own sign, and leave the Fermi level within 0.5 eV of the gap.", "Doping only moves the Fermi level in the static crystal's bands, which is crude at 10²¹ per cm³. Phonon drag and polarons are left out, and whether the crystal can be so doped or so heated isn't calculated.", "The remaining notes are on the crystal's structure and ground state.", "r²SCAN puts Cu's and Ag's filled d levels too high, so such a compound's gap is typically 0.6 to 1.1 eV too narrow, and can close."], "values": {"net_doping_per_cm3": [1e+18, 1e+19, 1e+20, 1e+21], "seebeck_coefficient_microvolt_per_K": {"300 K": [582, 389, 219, 91], "600 K": [711, 513, 319, 142], "900 K": [756, 558, 361, 168]}, "seebeck_coefficient_with_scattering_by_density_of_states_microvolt_per_K": {"300 K": [418, 228, 93, 64], "600 K": [597, 401, 223, 124], "900 K": [694, 499, 310, 160]}, "seebeck_coefficient_by_axis_microvolt_per_K": {"a": {"300 K": [594, 401, 233, 99], "600 K": [723, 525, 331, 148], "900 K": [764, 566, 368, 173]}, "c": {"300 K": [542, 347, 165, 10], "600 K": [633, 435, 240, 63], "900 K": [682, 484, 287, 103]}}, "conductivity_over_relaxation_time_1e18_per_ohm_m_s": {"300 K": [0.025, 0.25, 2.3, 18], "600 K": [0.02, 0.2, 2.0, 18], "900 K": [0.018, 0.18, 1.8, 17]}, "conductivity_over_relaxation_time_by_axis_1e18_per_ohm_m_s": {"a": {"300 K": [0.029, 0.29, 2.8, 25], "600 K": [0.026, 0.26, 2.6, 24], "900 K": [0.025, 0.25, 2.4, 24]}, "c": {"300 K": [0.017, 0.17, 1.4, 4.8], "600 K": [0.0083, 0.082, 0.75, 3.9], "900 K": [0.0052, 0.051, 0.49, 3.2]}}, "undoped_seebeck_coefficient_microvolt_per_K": {"900 K": -640}, "undoped_seebeck_coefficient_with_scattering_by_density_of_states_microvolt_per_K": {"900 K": -864}, "undoped_seebeck_coefficient_by_axis_microvolt_per_K": {"a": {"900 K": -605}, "c": {"900 K": -797}}, "undoped_conductivity_over_relaxation_time_1e18_per_ohm_m_s": {"900 K": 0.00033}, "undoped_conductivity_over_relaxation_time_by_axis_1e18_per_ohm_m_s": {"a": {"900 K": 0.00041}, "c": {"900 K": 0.00018}}, "undoped_carriers_of_each_sign_per_cm3": {"900 K": 3100000000000000.0}, "fermi_level_below_the_valence_band_top_eV": {"300 K": [-0.09, -0.03, 0.04, 0.15], "600 K": [-0.27, -0.15, -0.03, 0.13], "900 K": [-0.47, -0.29, -0.11, 0.1]}, "conductivity_mass_in_electron_masses": {"300 K": [1.1, 1.1, 1.2, 1.6], "600 K": [1.4, 1.4, 1.4, 1.6], "900 K": [1.6, 1.6, 1.6, 1.7]}, "seebeck_mass_in_electron_masses": {"300 K": [2.0, 2.1, 2.4, 3.2], "600 K": [2.7, 2.7, 2.8, 2.8], "900 K": [2.6, 2.6, 2.6, 2.4]}, "highest_power_factor_over_relaxation_time_1e10_W_per_m_K2_s": {"300 K": 16, "600 K": 36, "900 K": 48}, "doping_at_that_power_factor_per_cm3": {"300 K": 6e+20, "600 K": 8e+20, "900 K": 9e+20}, "seebeck_coefficient_at_that_power_factor_microvolt_per_K": {"300 K": 114, "600 K": 156, "900 K": 175}, "gap_of_these_bands_eV": 1.6}, "structure": {"cell": {"a": 3.989, "c": 11.963}, "sites": [["Ag", "1a", 0, 0, 0], ["Al", "1d", 0, 0, 0.5], ["Al", "2f", 0.5, 0.5, 0.2622], ["As", "2g", 0, 0.5, 0.3806], ["Se", "2g", 0, 0.5, 0.8536]], "relaxed_in": "r²SCAN", "starting_structure": "a calculated one, made by putting other elements into a structure from the Materials Project or the Crystallography Open Database and relaxing it with the learned potential PET-OMat"}, "ground_state": {"method": "r²SCAN", "program": "dft", "energy_above_hull_meV_per_atom": 18, "magnetic_order": "none"}, "notes_on_the_results": {"notes": ["The bands have a gap of 1.60 eV, against a gap of 1.66 eV without spin–orbit coupling.", "Within 0.3 eV of their top, the valence bands have maxima at Γ (one valley), at Γ (one valley, 0.08 eV lower) and at a point near k = (0.1, 0.1, 0.5) (4 valleys, with one spin, 0.13 eV lower). Here k is in the reciprocal axes of the conventional cell. Valleys with a barrier of under 15 meV between them count as one. Where the coupling parts the spins, a valley that is named for a point may lie beside it. Where two bands cross, the interpolation can make the crossing look like a valley.", "The sums count the calculated bands' states within 1.2 eV of the band edges, with BoltzTraP2's limit on the Fermi function's argument (fd._FD_XMAX) set to 60. For the second set, our script finds the mean squared velocity at each energy in bins of 0.005 meV, on up to eight randomly shifted k-meshes.", "BoltzTraP2 interpolated the bands from 681 k-points that symmetry leaves distinct, and misses further points near the edges by about 1 meV. The crystal's lattice planes lie up to 12.0 Å apart, so each k-point near a band edge was put on a line of 16 across the zone, at right angles to those planes. As a check, the sums were repeated with lines of half as many, and with a Fourier series that is smoother from one line to the next, each time with other random shifts. That changes the given tables of Seebeck coefficients and conductivities by 2% or less, with a coefficient's size taken as at least 86 μV/K and at most 500.", "The undoped values hang on the gap, and the coefficient above all on the assumption that electrons and holes have the same relaxation time. At 900 K they hold only for a perfect crystal, since a real one's defects can outnumber so few carriers. At 300 and 600 K so few carriers cross the gap that they aren't given."]}, "run_times": {"this_property": ["r²SCAN+SOC single point with band energies, 3 runs (8 atoms, 50 k-points): from 17 s (bands at 30 k-points) to 43 s (bands at 103 k-points) on 16 vCPUs (AMD EPYC), summing to 89 s.", "r²SCAN+SOC single point with band energies, 3 runs (8 atoms, 50 k-points): from 19 s (bands at 3 k-points) to 7.7 min (bands at 245 k-points) on 4 vCPUs, summing to 15 min.", "BoltzTraP2, band interpolation and Boltzmann transport, 3 runs (8 atoms, 16 bands): from 29 s to 41 s (both of those: 681 irreducible k-points) on 4 vCPUs (AMD EPYC), summing to 1.7 min.", "BoltzTraP2, band interpolation and search for valleys (8 atoms, 16 bands, 198 irreducible k-points): 15 s on 4 vCPUs (AMD EPYC).", "Together these used 92 vCPU-minutes."]}}